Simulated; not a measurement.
{"formula": "Tb4GaSbS9", "space_group": "Aea2", "property": "a calculation that gave no result", "of": "a U for most anions' p and metals' d shells, and the gap", "method": {"name": "ACBN0, starting from the crystal as relaxed in r²SCAN", "program": "Octopus 16.4", "in_general": "ACBN0 gives most anions' p shells and most metals' filled or filling d shells a U, from their Hartree–Fock energy, self-consistently in PBEsol without spin–orbit coupling. Its orbitals aren't orthogonalised, which can change gaps by 1 eV. A magnet starts from its ground state's order, and its orbitals' states aren't searched. On 67 crystals, four magnetic, our tests missed measured gaps by 0.5 eV on average, and by up to 2.4. Our own scripts read the gaps from them.", "caveats": ["Our PAW files hold the 4f electrons of Tb in the core, as those of a trivalent ion, so its 4f moments and levels are left out unless a method treats that shell by name."]}, "notes": ["Its times may leave out other runs that it had begun."], "structure": {"cell": {"a": 13.535, "b": 13.895, "c": 14.151}, "sites": [["Tb", "8b", 0.0997, 0.1719, 0], ["Tb", "8b", 0.104, 0.1096, 0.4526], ["Tb", "8b", 0.1857, 0.1661, 0.7187], ["Tb", "8b", 0.1878, 0.3904, 0.4916], ["Ga", "8b", 0.0906, 0.3949, 0.2272], ["Sb", "8b", 0.114, 0.4207, 0.7635], ["S", "4a", 0, 0, 0.0078], ["S", "4a", 0, 0, 0.6349], ["S", "8b", 0.0125, 0.1927, 0.8199], ["S", "8b", 0.0694, 0.2538, 0.5751], ["S", "8b", 0.0816, 0.0941, 0.2561], ["S", "8b", 0.0997, 0.4093, 0.9361], ["S", "8b", 0.1886, 0.3011, 0.1324], ["S", "8b", 0.1972, 0.4867, 0.3154], ["S", "8b", 0.2444, 0.2324, 0.3868], ["S", "8b", 0.2466, 0.0579, 0.0711]], "relaxed_in": "r²SCAN", "starting_structure": "a measured one from the Crystallography Open Database"}, "notes_on_the_results": {"notes": ["The calculation was stopped at our limit on time or memory, which doesn't show that ACBN0 fails here."]}, "run_times": {"this_calculation": ["Octopus, PBEsol ACBN0 self-consistent DFT+U ground state, unfinished (60 atoms, 2×2×2 k-mesh, 58×58×80 real-space grid): 9.8 h on 60 vCPUs (Intel Xeon)."]}}